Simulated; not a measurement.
{"formula": "LiEu2(CN2)Br3", "space_group": "Fd-3m", "property": "electronic permittivity and Born charges", "method": {"name": "HSE06 perturbation theory, with the ions held, on the structure from r²SCAN, in its magnetic order", "program": "dft", "known_error": "In our tests of HSE06 on 15 magnetic insulators, beside four in which it gave no value or didn't finish, the electronic permittivity was typically 6% from the measured one, and no crystal's mean error was much over 10%, except in two compounds of Eu, whose values were 20 and 51% too high."}, "notes": ["The indices and the reflectance, at normal incidence, hold well below the gap and above the vibrations, and the polarisability is by Clausius and Mossotti's relation.", "Tensors have x along a and y in the plane of a and b, and a Born tensor is that of the atom at its site's listed position, with a row for each direction of the field.", "The structure's stability wasn't tested in HSE06.", "The remaining notes are on the crystal's structure and ground state.", "r²SCAN can make the volume of a compound of divalent Eu 5% too small.", "r²SCAN puts europium's filled 4f states too high, so the real gap may be much wider than r²SCAN's.", "r²SCAN can choose the wrong magnetic order, or give one to a crystal that really has none."], "caution": "Some of these results are doubtful; see the notes after them.", "values": {"electronic_permittivity": 3.69, "refractive_index": 1.92, "principal_refractive_indices": [1.92, 1.92, 1.92], "birefringence": 0.0, "reflectance_below_the_gap": 0.099, "electronic_polarisability_Å3_per_formula_unit": 21.5, "electronic_permittivity_tensor": [[3.69, 0, 0], [0, 3.69, 0], [0, 0, 3.69]], "born_charges_e": [{"site": "Li", "mean": 1.26, "tensor": [[1.26, -0.04, -0.04], [-0.04, 1.26, -0.04], [-0.04, -0.04, 1.26]]}, {"site": "Eu", "mean": 2.66, "tensor": [[2.66, -0.03, -0.03], [-0.03, 2.66, -0.03], [-0.03, -0.03, 2.66]]}, {"site": "C", "mean": 1.71, "tensor": [[1.71, 1.78, 1.78], [1.78, 1.71, 1.78], [1.78, 1.78, 1.71]]}, {"site": "N", "mean": -2.23, "tensor": [[-2.23, -0.77, -0.77], [-0.77, -2.23, -0.77], [-0.77, -0.77, -2.23]]}, {"site": "Br", "mean": -1.28, "tensor": [[-1.01, 0, 0], [0, -1.41, -0.04], [0, -0.04, -1.41]]}]}, "structure": {"origin_choice": 2, "cell": {"a": 14.504}, "sites": [["Li", "16c", 0, 0, 0], ["Eu", "32e", 0.2781, 0.2781, 0.2781], ["C", "16d", 0.5, 0.5, 0.5], ["N", "32e", 0.4512, 0.4512, 0.4512], ["Br", "48f", 0.3224, 0.125, 0.125]], "relaxed_in": "r²SCAN", "starting_structure": "a calculated one from the Materials Project"}, "ground_state": {"method": "r²SCAN", "program": "dft", "energy_above_hull_meV_per_atom": 0, "magnetic_order": "ferromagnetic"}, "notes_on_the_results": {"notes": ["Where the gap without exact exchange is narrow or closed, as it is here, HSE06's electronic permittivity can be far off."]}, "run_times": {"this_property": ["HSE06 single point (36 atoms, 16 k-points, spin-polarised): 96 s on 16 vCPUs (AMD EPYC).", "HSE06 DFPT permittivity and Born charges with their ground state (36 atoms, 16 k-points, further k-points of its own for the field's response, spin-polarised): 10 min on 32 vCPUs (AMD EPYC).", "Together these used 6.0 vCPU-hours."]}}